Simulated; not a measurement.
{"molecule": "Ir(NO)", "what": "How nitrosyliridium ionises, takes up an electron and breaks into ions, in the gas", "formula": "IrNO", "ligands": {"NO": "nitrosyl"}, "about": "Each species is calculated as one molecule in vacuum, in its lowest form found. Molecules are chosen to fill series, and some have never been made.", "series": ["The ions of M(NO), in the gas", "The ions of IrL (L neutral), in the gas", "The ions of Ir(CO)ₙ(NO), in the gas", "Ions by the loss of NO from M(NO), in the gas", "Ions by the loss of L from IrL (L neutral), in the gas", "Ions by the loss of NO from Ir(CO)ₙ(NO), in the gas"], "method": {"program": "PySCF 2.15.1, with density fitting. Our own code converges most of its orbitals, by direct minimisation, moves the atoms, and does some of its sums in a faster order.", "structures": "Relaxed in ωB97X-D3(BJ) and def2-TZVP (def2-SVP on C and H past 12 atoms), with core potentials beyond Kr, and with diffuse s and p functions for an anion. Differences of its forces gave the harmonic vibrations. Hirshfeld's charges and spins rest on spherical, spin-restricted Hartree–Fock atoms in their ground configurations, with fractional fillings.", "search": "A neutral's shapes, conformers and spins were searched with the learned potential OrbMol-v2, and then with DFT. Each ion was relaxed in its likely spins, first in def2-SVP, from the neutral's structure, from forms that the potential proposed and, with up to 8 atoms, from stretched and bent ones. It's the lowest form that any start reached, even if its bonds changed. Other isomers weren't searched for, and may lie lower.", "energies": "Differences of single points on those structures, with all electrons and scalar relativity (X2C), in x2c-TZVPPall with diffuse s, p and d functions (on H, x2c-TZVPall with a diffuse s). Each electronic state is the lowest found in ωB97X-D3(BJ), and the other methods start from it. Open shells are unrestricted, and so is a singlet where that was found to lower it. The main method is ωB97M-V, whose VV10 term is added after convergence, and B2GP-PLYP is a double hybrid. Each species has the spin that is lowest in ωB97M-V, unless all three other functionals put another lower. PBE0, and r²SCAN more so, tend to spread a hole or an extra electron too widely, which makes such ions too stable. An anion counts only if it holds its electron, in ωB97M-V and at its own structure, since the energy of one that doesn't depends on the basis.", "CCSD(T)": "On BHandHLYP's determinant of the same state, in x2c-QZVPPall with diffuse s to f functions (on H, x2c-TZVPPall with diffuse s and p). The empty orbitals are cut to the natural ones with fillings over about 10⁻⁴, and MP2 adds the rest. The valence is correlated, with the outer core of groups 1 to 12 and the filled d shell of groups 13 and 14. It isn't extrapolated to a complete basis.", "shared_terms": "Every method's value includes the same spin–orbit shift, from two-component X2C with Boettger's screening, in a split-valence basis, with 30% exact and 70% non-collinear Slater exchange, whose spin part is scaled where a transition metal's spin would otherwise change. In tests that scaling itself lowered a state by up to 0.14 eV (2% of an ionisation energy), and which states had it isn't recorded. The shift can also miss much of a degenerate level's lowering, which matters most in small radicals of heavy metals. Adiabatic values and thresholds are for 0 K, with the same unscaled zero-point energies. Vertical ones have none. An affinity is positive where the anion lies below the neutral.", "neutrals_whose_search_was_refined_in_PBE0-D3(BJ)_in_dft": ["NO"]}, "checks_against_measurements": ["On 24 measured vertical ionisation energies of transition metals' compounds (d⁰ and d¹⁰ halides and oxides, metallocenes and two carbonyls), ωB97M-V is off by a mean of 0.22 eV (2.3%), which passes the limit of 5% that was set beforehand, as do its trends. It had no case like this one, so this counts as unchecked.", "On 23 measured adiabatic ionisation energies of transition metals' compounds (small oxides, carbonyls, Cp compounds and three monofluorides), ωB97M-V is off by a mean of 0.22 eV (2.9%), which passes the limit of 5% that was set beforehand, as do its trends. It had no case like this one, so this counts as unchecked.", "On 36 measured adiabatic electron affinities of transition metals' compounds (mostly oxides and carbonyls, with only two halides), ωB97M-V is off by a mean of 0.20 eV (9.8%), which passes the limit of 12% that was set beforehand, as do its trends. It had no case like this one, so this counts as unchecked.", "On 14 measured vertical detachment energies (two thirds of them of metal halides' closed-shell anions), ωB97M-V is off by a mean of 0.13 eV (2.7%), but that is too few to judge. It gave no value for 1 more. Its mean signed error is -2.0%, and its largest is 0.22 eV. Its differences between related molecules are 17% off, and 5 of the 5 that are clearly not zero have the right sign. The other methods' mean errors are PBE0-D3(BJ) 11.1% on 14, r²SCAN-D4 15.0% on 14, B2GP-PLYP-D3(BJ) 5.4% on 14, CCSD(T) 1.2% on 14.", "On 16 measured thresholds of dissociative ionisation (of halomethanes, three hydrides and three carbonyls), ωB97M-V is off by a mean of 0.25 eV (2.1%), which passes the limit of 3% that was set beforehand, as do its trends. It had no case like this one, so this counts as unchecked.", "Vertical affinities and the other thresholds have no check of their own."], "check_of_the_search": "120 of these molecules, of up to 25 atoms, were drawn at random and calculated again from other starts, with twice the search. Of 63 main-group ones, 59 kept their ionisation energies and adiabatic affinity within 0.05 eV (about 0.5% of an ionisation energy), and in 1 a value changed by over 0.2 eV or only one search found the ion. Of 57 with a transition metal, 54 kept their ionisation energies and adiabatic affinity within 0.05 eV (about 0.5% of an ionisation energy), and in none a value changed by over 0.2 eV or only one search found the ion.", "check_in_a_second_code": "Psi4 1.11 repeated ωB97M-V's single points for 56 small molecules drawn at random, from its own first guess and with no search for the electronic state. Of 99 adiabatic ionisation energies and affinities, 88 agree within 0.02 eV (about 0.2% of an ionisation energy, or 1% of an affinity), and 9 differ by over 0.1 eV. In 8 of those Psi4's total energies are the higher, as they would be if it stopped in a higher state. The median difference is 0.3 meV. ", "doubts": ["Some of these results are doubtful; see the notes after them."], "ionisation": {"vertical_ionisation_energy": {"eV": {"ωB97M-V": 8.05, "PBE0-D3(BJ)": 8.27, "r²SCAN-D4": 8.31, "B2GP-PLYP-D3(BJ)": 8.99, "CCSD(T)": 8.44}, "agreement": "They agree on its sign, and span 0.94 eV (12% of ωB97M-V's).", "of_which_eV": {"spin–orbit": -0.38}}, "adiabatic_ionisation_energy": {"eV": {"ωB97M-V": 7.89, "PBE0-D3(BJ)": 8.15, "r²SCAN-D4": 8.24, "B2GP-PLYP-D3(BJ)": 8.89, "CCSD(T)": 8.34}, "agreement": "They agree on its sign, and span 1.00 eV (13% of ωB97M-V's).", "of_which_eV": {"zero-point": 0.0, "spin–orbit": -0.37}}, "the_ion's_relaxation_from_the_neutral's_structure_in_ωB97M-V_eV": -0.17, "the_orbital_that_is_emptied_in_ωB97M-V": {"percent_on": {"Ir 5d": 100}, "rms_radius_Å": 1.1, "without_that_electron_it_is_a": "doublet"}}, "attachment": {"vertical_electron_affinity": {"eV": {"ωB97M-V": 1.29, "PBE0-D3(BJ)": 1.4, "r²SCAN-D4": 1.44, "B2GP-PLYP-D3(BJ)": 1.24, "CCSD(T)": 1.41}, "agreement": "They agree on its sign, and span 0.20 eV (16% of ωB97M-V's).", "of_which_eV": {"spin–orbit": 0.11}}, "adiabatic_electron_affinity": {"eV": {"ωB97M-V": 1.37, "PBE0-D3(BJ)": 1.49, "r²SCAN-D4": 1.61, "B2GP-PLYP-D3(BJ)": 1.26, "CCSD(T)": 1.55}, "agreement": "They agree on its sign, and span 0.35 eV (26% of ωB97M-V's).", "of_which_eV": {"zero-point": 0.05, "spin–orbit": 0.06}}, "anion's_vertical_detachment_energy": {"eV": {"ωB97M-V": 1.62, "PBE0-D3(BJ)": 1.79, "r²SCAN-D4": 1.87, "B2GP-PLYP-D3(BJ)": 1.48, "CCSD(T)": 1.76}, "agreement": "They agree on its sign, and span 0.39 eV (24% of ωB97M-V's).", "of_which_eV": {"spin–orbit": 0.04}}, "the_ion's_relaxation_from_the_neutral's_structure_in_ωB97M-V_eV": -0.09, "the_extra_electron's_orbital_in_the_relaxed_anion_in_ωB97M-V": {"percent_on": {"Ir 6s": 39, "Ir 5d": 18, "N 2s": 9, "N 2p": 6, "O 2p": 4, "beyond the free atoms' filled and partly filled shells": 24}, "rms_radius_Å": 2.0, "without_that_electron_it_is_a": "singlet"}}, "breaking": {"a_threshold_is": "The least energy that an electron has to bring, for two parts at rest in their lowest forms. An ion can appear later than that, since no barrier or rate of breaking is calculated, and attachment happens only at the molecule's resonances, which aren't calculated either. A negative threshold means that the step gives out energy. To break a bond into neutrals or an ion pair, an electron usually has to excite the molecule first, which can take several eV more than the energy given. Only the breaks that are listed were calculated, and another, such as one within a ligand or the loss of H2 or HX, may need less.", "breaks": [{"parts": [{"species": "Ir", "name": "iridium atom", "spins": {"Ir": "quartet", "Ir⁺": "quintet", "Ir⁻": "triplet"}, "in_ωB97M-V_eV": {"adiabatic ionisation energy": 8.86, "adiabatic electron affinity": 1.39}}, {"species": "NO", "name": "nitric oxide", "spins": {"NO": "doublet", "NO⁺": "singlet", "NO⁻": "triplet"}, "in_ωB97M-V_eV": {"adiabatic ionisation energy": 9.35, "adiabatic electron affinity": 0.11}}], "thresholds": [{"bond dissociation energy at 0 K": "Ir(NO) → Ir + NO", "eV": {"ωB97M-V": 2.18, "PBE0-D3(BJ)": 2.66, "r²SCAN-D4": 3.18, "B2GP-PLYP-D3(BJ)": 3.4, "CCSD(T)": 2.91}, "agreement": "They agree on its sign, and span 1.22 eV (56% of ωB97M-V's).", "of_which_eV": {"zero-point": -0.09, "spin–orbit": -0.53}}, {"dissociative ionisation": "e⁻ + Ir(NO) → Ir⁺ + NO + 2 e⁻", "eV": {"ωB97M-V": 11.05, "PBE0-D3(BJ)": 11.52, "r²SCAN-D4": 12.02, "B2GP-PLYP-D3(BJ)": 12.21, "CCSD(T)": 11.58}, "agreement": "They agree on its sign, and span 1.16 eV (10% of ωB97M-V's).", "of_which_eV": {"zero-point": -0.09, "spin–orbit": -0.48}, "dissociation_energy_of_Ir(NO)⁺_into_these_in_ωB97M-V_eV": 3.15}, {"dissociative ionisation": "e⁻ + Ir(NO) → Ir + NO⁺ + 2 e⁻", "eV": {"ωB97M-V": 11.53, "PBE0-D3(BJ)": 12.23, "r²SCAN-D4": 12.77, "B2GP-PLYP-D3(BJ)": 12.74, "CCSD(T)": 12.12}, "agreement": "They agree on its sign, and span 1.24 eV (11% of ωB97M-V's).", "of_which_eV": {"zero-point": -0.06, "spin–orbit": -0.53}, "dissociation_energy_of_Ir(NO)⁺_into_these_in_ωB97M-V_eV": 3.64}, {"dissociative attachment": "e⁻ + Ir(NO) → Ir⁻ + NO", "eV": {"ωB97M-V": 0.79, "PBE0-D3(BJ)": 1.25, "r²SCAN-D4": 1.59, "B2GP-PLYP-D3(BJ)": 1.9, "CCSD(T)": 1.26}, "agreement": "They agree on its sign, and span 1.11 eV (141% of ωB97M-V's).", "of_which_eV": {"zero-point": -0.09, "spin–orbit": -0.31}, "dissociation_energy_of_Ir(NO)⁻_into_these_in_ωB97M-V_eV": 2.16}, {"dissociative attachment": "e⁻ + Ir(NO) → Ir + NO⁻", "eV": {"ωB97M-V": 2.07, "PBE0-D3(BJ)": 2.46, "r²SCAN-D4": 2.89, "B2GP-PLYP-D3(BJ)": 3.34, "CCSD(T)": 2.91}, "agreement": "They agree on its sign, and span 1.27 eV (61% of ωB97M-V's).", "of_which_eV": {"zero-point": -0.12, "spin–orbit": -0.53}, "dissociation_energy_of_Ir(NO)⁻_into_these_in_ωB97M-V_eV": 3.44}, {"ion pair": "e⁻ + Ir(NO) → Ir⁻ + NO⁺ + e⁻", "eV": {"ωB97M-V": 10.14, "PBE0-D3(BJ)": 10.82, "r²SCAN-D4": 11.18, "B2GP-PLYP-D3(BJ)": 11.24, "CCSD(T)": 10.47}, "agreement": "They agree on its sign, and span 1.10 eV (11% of ωB97M-V's).", "of_which_eV": {"zero-point": -0.06, "spin–orbit": -0.31}}]}], "notes": ["In ωB97M-V the lowest dissociative ionisation here is e⁻ + Ir(NO) → Ir⁺ + NO + 2 e⁻, at 11.05 eV. It's the lowest in the other methods too.", "In ωB97M-V the lowest dissociative attachment here is e⁻ + Ir(NO) → Ir⁻ + NO, at 0.79 eV. It's the lowest in the other methods too."]}, "structures": [{"species": "Ir(NO)", "spin": "singlet", "spins_relaxed": ["singlet", "triplet"], "starts_relaxed": {"by the learned potential": 14, "by DFT": 10}, "in_ωB97X-D3(BJ)": {"parts": [{"part": "Ir", "count": 1, "Hirshfeld_charge_e": 0.02}, {"part": "NO", "count": 1, "distances_Å": {"Ir–N": 1.656}, "Hirshfeld_charge_e": -0.02}], "zero_point_energy_eV": 0.212, "harmonic_wavenumbers_cm⁻¹": "362 363 728 1975", "atoms_Å": "Ir 0.000 0.000 0.000; N -0.974 -1.313 -0.263; O -1.652 -2.227 -0.448"}}, {"species": "Ir(NO)⁺", "spin": "doublet", "⟨S²⟩_in_ωB97M-V": 0.79, "spins_relaxed": ["doublet", "quartet"], "starts_relaxed": {"by the learned potential": 18, "by DFT": 6}, "in_ωB97X-D3(BJ)": {"parts": [{"part": "Ir", "count": 1, "Hirshfeld_charge_e": 0.65, "Hirshfeld_spin": 1.21}, {"part": "NO", "count": 1, "distances_Å": {"Ir–N": 1.727}, "Hirshfeld_charge_e": 0.35, "Hirshfeld_spin": -0.21}], "zero_point_energy_eV": 0.212, "harmonic_wavenumbers_cm⁻¹": "315 317 632 2161", "atoms_Å": "Ir 0.000 0.000 0.000; N -0.998 -1.376 -0.305; O -1.640 -2.263 -0.505"}}, {"species": "Ir(NO)⁻", "spin": "doublet", "⟨S²⟩_in_ωB97M-V": 0.77, "starts_relaxed": {"by the learned potential": 14, "by DFT": 5}, "in_ωB97X-D3(BJ)": {"parts": [{"part": "Ir", "count": 1, "Hirshfeld_charge_e": -0.63, "Hirshfeld_spin": 0.88}, {"part": "NO", "count": 1, "distances_Å": {"Ir–N": 1.687}, "Hirshfeld_charge_e": -0.37, "Hirshfeld_spin": 0.12}], "zero_point_energy_eV": 0.167, "harmonic_wavenumbers_cm⁻¹": "278 714 1694", "atoms_Å": "Ir 0.000 0.000 0.000; N -1.024 -0.467 1.257; O -1.531 -0.379 2.338"}}], "notes_on_the_results": {"doubts": ["ωB97M-V is 0.83 eV from CCSD(T) for e⁻ + Ir(NO) → Ir + NO⁻ (and over 0.35 eV for the vertical ionisation energy, the adiabatic ionisation energy and 4 more thresholds), so the main value is unsure.", "CCSD(T) is unsure, since its triples move it by 1.10 eV for e⁻ + Ir(NO) → Ir⁺ + NO + 2 e⁻ (and over 0.6 eV for 5 more thresholds).", "The double hybrid lies 0.69 eV outside the other functionals' range for the vertical ionisation energy (and over 0.6 eV for the adiabatic ionisation energy). Either side may be wrong, as where one determinant describes a species badly.", "The spin–orbit shift, which is only rough for a transition metal's ions, is 0.53 eV for Ir(NO) → Ir + NO (and over 0.3 eV for the adiabatic ionisation energy, the vertical ionisation energy and 5 more thresholds).", "In the reference determinant of CCSD(T), Ir(NO)⁺ is a mixture of spins (⟨S²⟩ is 0.91, against 0.75 for a pure doublet), which makes CCSD(T) and B2GP-PLYP-D3(BJ) less sure.", "The methods disagree on the spin of Ir⁺: the triplet is lower in ωB97M-V, by up to 0.13 eV. The relaxed Ir⁺ is taken as the quintet in every method.", "In the reference determinant of B2GP-PLYP-D3(BJ), Ir(NO)⁺ at the neutral's structure is a mixture of spins (⟨S²⟩ is 1.13, against 0.75 for a pure doublet), which makes B2GP-PLYP-D3(BJ) less sure."]}, "run_times": ["search over shapes, conformers and spins, with the learned potential OrbMol-v2 (3 atoms): 14 s on 4 vCPUs (AMD EPYC).", "ωB97X-D3(BJ) relaxations of a neutral species, with its vibrations, and its single points in four functionals and with spin–orbit coupling, and its ions at that structure, its Hartree–Fock orbitals and its dipole in small fields, in PySCF, 3 runs (1 to 3 atoms): 32 to 530 s each on 4 vCPUs (AMD EPYC).", "CCSD(T) in a quadruple-zeta basis, in PySCF, 6 runs (3 atoms): 65 to 237 s each on 8 vCPUs (AMD EPYC, Intel Xeon).", "search over the ions' shapes, conformers and spins, with the learned potential OrbMol-v2 (3 atoms): 21 s on 4 vCPUs (AMD EPYC).", "ωB97X-D3(BJ) relaxations of a cation, with its vibrations, and its single points in four functionals and with spin–orbit coupling, in PySCF, 3 runs (1 to 3 atoms): 20 to 187 s each on 4 vCPUs (AMD EPYC).", "ωB97X-D3(BJ) relaxations of an anion, with its vibrations, and its single points in four functionals and with spin–orbit coupling, in PySCF, 3 runs (1 to 3 atoms): 55 to 296 s each on 4 vCPUs (AMD EPYC, Intel Xeon).", "CCSD(T) in a quadruple-zeta basis, in PySCF, 6 runs (1 to 2 atoms): 9 to 87 s each on 4 vCPUs (AMD EPYC).", "a repeat of a neutral's Hartree–Fock orbitals, in PySCF (3 atoms): 8 s on 16 vCPUs (AMD EPYC)."]}